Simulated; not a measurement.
{"formula": "GdCuO2", "space_group": "R-3m", "property": "effective masses", "method": {"name": "r²SCAN without spin–orbit coupling or phonons, as the bare bands' conductivity masses, averaged over each edge's carriers at 300 K", "program": "The DFT code and BoltzTraP2 26.3.1", "known_error": "We have no test on magnets or on bands as narrow as its holes', whose masses depend strongly on the functional, and whose real carriers often hop as small polarons."}, "notes": ["A carrier's mass is the harmonic mean over directions.", "The distance to the next band is the least at one k-point, among the states within 0.1 eV of the edge.", "The masses are averaged over magnetic domains.", "Spin–orbit coupling on its heavy atoms can change the masses markedly.", "The moments are held in their order, which a real crystal may have lost at 300 K. Another order, even of nearly the same energy, can halve or double a heavy mass.", "The remaining notes are on the crystal's structure and ground state.", "r²SCAN binds monovalent Cu in oxides too weakly against divalent Cu and the metal, by about 0.1 eV for each Cu atom in our test against measurement. So it makes Cu₂O unstable against CuO and Cu, though the real one is stable.", "The gap in r²SCAN is typically 20 to 30% too narrow, by our tests.", "r²SCAN can choose the wrong magnetic order, or give one to a crystal that really has none."], "values": {"electron_mass_mₑ": 0.96, "electron_masses_by_direction_mₑ": {"in the ab plane": 0.77, "along c": 2.0}, "electron_density_of_states_mass_mₑ": 2.3, "effective_density_of_conduction_states_at_300_K_per_cm3": 8.6e+19, "distance_to_the_next_conduction_band_of_its_spin_eV": 0.09, "hole_mass_mₑ": 3.5, "hole_masses_by_direction_mₑ": {"in the ab plane": 3.1, "along c": 4.4}, "hole_density_of_states_mass_mₑ": 13, "effective_density_of_valence_states_at_300_K_per_cm3": 1.2e+21, "distance_to_the_next_valence_band_of_its_spin_eV": 0.0}, "structure": {"cell": {"a": 3.612, "c": 16.998}, "sites": [["Gd", "3a", 0, 0, 0], ["Cu", "3b", 0, 0, 0.5], ["O", "6c", 0, 0, 0.3939]], "relaxed_in": "r²SCAN", "starting_structure": "a calculated one, made by putting other elements into a structure from the Materials Project or the Crystallography Open Database and relaxing it with the learned potential PET-OMat"}, "ground_state": {"method": "r²SCAN", "program": "dft", "energy_above_hull_meV_per_atom": 22, "magnetic_order": "antiferromagnetic"}, "notes_on_the_results": {"notes": ["The magnetic cell is twice as large as the crystal's primitive cell. That folds the bands, so the next band can be the same one, brought from another wavevector."]}, "run_times": {"this_property": ["r²SCAN single point with band energies, 6 runs (8 atoms, 392 k-points, spin-polarised): from 13 s (bands at 1 k-point) to 23 s (bands at 264 k-points) on 16 vCPUs (AMD EPYC), summing to 1.8 min.", "BoltzTraP2, band interpolation and Boltzmann transport (8 atoms, 16 bands, 641 irreducible k-points): 16 s on 4 vCPUs (AMD EPYC).", "Together these used 29 vCPU-minutes."]}}